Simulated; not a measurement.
{"series": "Ions by the loss of Cl from M(tBu)Cl2, in the gas", "what_changes": "the central atom, M", "about": "These values are gathered from the members' own records, and the series may have further members that aren't given here. A pair of members is compared in the methods that have both. The methods disagree on it if two put it in opposite orders, each by more than any stated margin, and it's otherwise too close to tell if one is within that margin. Signs are counted likewise. A percentage is null where the mean size is within the margin. Agreement between methods doesn't show that they're right.", "quantities": [{"quantity": "the threshold at 0 K of dissociative attachment, with the electron on what is lost, in eV", "methods_and_checks": ["A threshold is the least energy that an electron has to bring for the parts at rest, with no barrier or resonance calculated, and a negative one means that the step gives out energy. Single points in PySCF, in a triple-zeta basis with diffuse functions (quadruple zeta for CCSD(T)), on ωB97X-D3(BJ) structures, with a shared spin–orbit shift and, unless the value is vertical, zero-point energy. A member may never have been made. Each ion has the lowest form that any start reached. Other isomers weren't searched for, and may lie lower. Thresholds of attachment aren't checked against measurements."], "members": [{"member": "e⁻ + Sc(tBu)Cl2 → Sc(tBu)Cl + Cl⁻", "note": "Sc(tBu)Cl2 has 1 further Sc–C contact at a bonding distance (2.39 Å). Sc(tBu)Cl has 2 further Sc–H contacts at a bonding distance (2.31 Å).", "ωB97M-V": 1.78, "PBE0-D3(BJ)": 1.78, "r²SCAN-D4": 1.82, "B2GP-PLYP-D3(BJ)": 1.9, "CCSD(T)": 1.92}, {"member": "e⁻ + Y(tBu)Cl2 → Y(tBu)Cl + Cl⁻", "note": "Y(tBu)Cl2 has 1 further Y–C contact at a bonding distance (2.55 Å). Y(tBu)Cl has 2 further Y–C contacts at a bonding distance (2.76, 2.77 Å) and 2 further Y–H contacts at a bonding distance (2.46, 2.48 Å).", "ωB97M-V": 1.87, "PBE0-D3(BJ)": 1.79, "r²SCAN-D4": 1.79, "B2GP-PLYP-D3(BJ)": 1.88, "CCSD(T)": 1.87}, {"member": "e⁻ + La(tBu)Cl2 → La(tBu)Cl + Cl⁻", "note": "La(tBu)Cl2 has 2 further La–C contacts at a bonding distance (2.92, 2.93 Å) and 2 further La–H contacts at a bonding distance (2.64 Å). La(tBu)Cl has 2 further La–C contacts at a bonding distance (2.92 Å) and 2 further La–H contacts at a bonding distance (2.61 Å).", "ωB97M-V": 1.88, "PBE0-D3(BJ)": 1.79, "r²SCAN-D4": 1.77, "B2GP-PLYP-D3(BJ)": 1.87, "CCSD(T)": 1.8}, {"member": "e⁻ + B(tBu)Cl2 → B(tBu)Cl + Cl⁻", "ωB97M-V": 1.72, "PBE0-D3(BJ)": 1.62, "r²SCAN-D4": 1.51, "B2GP-PLYP-D3(BJ)": 1.64, "CCSD(T)": 1.67}, {"member": "e⁻ + Al(tBu)Cl2 → Al(tBu)Cl + Cl⁻", "ωB97M-V": 1.53, "PBE0-D3(BJ)": 1.39, "r²SCAN-D4": 1.39, "B2GP-PLYP-D3(BJ)": 1.49, "CCSD(T)": 1.53}, {"member": "e⁻ + Si(tBu)Cl2 → Si(tBu)Cl + Cl⁻", "ωB97M-V": -0.24, "PBE0-D3(BJ)": 0.09, "r²SCAN-D4": 0.19, "B2GP-PLYP-D3(BJ)": -0.05, "CCSD(T)": -0.14}, {"member": "e⁻ + P(tBu)Cl2 → P(tBu)Cl + Cl⁻", "ωB97M-V": -0.03, "PBE0-D3(BJ)": -0.06, "r²SCAN-D4": -0.14, "B2GP-PLYP-D3(BJ)": -0.1, "CCSD(T)": -0.08}, {"member": "e⁻ + As(tBu)Cl2 → As(tBu)Cl + Cl⁻", "ωB97M-V": -0.23, "PBE0-D3(BJ)": -0.17, "r²SCAN-D4": -0.22, "B2GP-PLYP-D3(BJ)": -0.2, "CCSD(T)": -0.19}, {"member": "e⁻ + Sb(tBu)Cl2 → Sb(tBu)Cl + Cl⁻", "ωB97M-V": -0.09, "PBE0-D3(BJ)": -0.03, "r²SCAN-D4": -0.07, "B2GP-PLYP-D3(BJ)": -0.04, "CCSD(T)": -0.04}], "agreement": {"margin": 0.05, "all methods": {"on_each_member's_sign": {"agree": 6, "disagree": 1, "too_close_to_tell": 2}, "on_each_pair's_order": {"agree": 29, "disagree": 4, "too_close_to_tell": 3}}, "PBE0-D3(BJ) against ωB97M-V": {"on_each_member's_sign": {"agree": 6, "disagree": 1, "too_close_to_tell": 2}, "on_each_pair's_order": {"agree": 29, "disagree": 2, "too_close_to_tell": 5}, "mean_difference": 0.00111, "mean_absolute_difference_as_percent_of_the_mean_size": 9.5, "mean_absolute_difference_in_changes_between_members_as_percent_of_their_mean_size": 13.5}, "r²SCAN-D4 against ωB97M-V": {"on_each_member's_sign": {"agree": 7, "disagree": 1, "too_close_to_tell": 1}, "on_each_pair's_order": {"agree": 29, "disagree": 3, "too_close_to_tell": 4}, "mean_difference": -0.0167, "mean_absolute_difference_as_percent_of_the_mean_size": 12.3, "mean_absolute_difference_in_changes_between_members_as_percent_of_their_mean_size": 17.2}, "B2GP-PLYP-D3(BJ) against ωB97M-V": {"on_each_member's_sign": {"agree": 6, "disagree": 0, "too_close_to_tell": 3}, "on_each_pair's_order": {"agree": 29, "disagree": 1, "too_close_to_tell": 6}, "mean_difference": 0.0222, "mean_absolute_difference_as_percent_of_the_mean_size": 6.4, "mean_absolute_difference_in_changes_between_members_as_percent_of_their_mean_size": 9.2}, "CCSD(T) against ωB97M-V": {"on_each_member's_sign": {"agree": 7, "disagree": 0, "too_close_to_tell": 2}, "on_each_pair's_order": {"agree": 31, "disagree": 1, "too_close_to_tell": 4}, "mean_difference": 0.0167, "mean_absolute_difference_as_percent_of_the_mean_size": 5.4, "mean_absolute_difference_in_changes_between_members_as_percent_of_their_mean_size": 7.7}}}, {"quantity": "the threshold at 0 K of dissociative ionisation, in eV", "methods_and_checks": ["A threshold is the least energy that an electron has to bring for the parts at rest, with no barrier or resonance calculated, and a negative one means that the step gives out energy. Single points in PySCF, in a triple-zeta basis with diffuse functions (quadruple zeta for CCSD(T)), on ωB97X-D3(BJ) structures, with a shared spin–orbit shift and, unless the value is vertical, zero-point energy. A member may never have been made. Each ion has the lowest form that any start reached. Other isomers weren't searched for, and may lie lower. The check that follows covers only the members that are marked as within it. On 16 measured thresholds of dissociative ionisation (of halomethanes, three hydrides and three carbonyls), ωB97M-V is off by a mean of 0.25 eV (2.1%), which passes the limit of 3% that was set beforehand, as do its trends."], "members": [{"member": "e⁻ + Sc(tBu)Cl2 → Sc(tBu)Cl⁺ + Cl + 2 e⁻", "note": "Sc(tBu)Cl2 has 1 further Sc–C contact at a bonding distance (2.39 Å).", "ωB97M-V": 11.11, "PBE0-D3(BJ)": 11.03, "r²SCAN-D4": 11.08, "B2GP-PLYP-D3(BJ)": 11.15, "CCSD(T)": 11.2}, {"member": "e⁻ + La(tBu)Cl2 → La(tBu)Cl⁺ + Cl + 2 e⁻", "note": "La(tBu)Cl2 has 2 further La–C contacts at a bonding distance (2.92, 2.93 Å) and 2 further La–H contacts at a bonding distance (2.64 Å).", "ωB97M-V": 10.46, "PBE0-D3(BJ)": 10.37, "r²SCAN-D4": 10.42, "B2GP-PLYP-D3(BJ)": 10.46, "CCSD(T)": 10.43}, {"member": "e⁻ + B(tBu)Cl2 → B(tBu)Cl⁺ + Cl + 2 e⁻", "ωB97M-V": 11.57, "PBE0-D3(BJ)": 11.58, "r²SCAN-D4": 11.57, "B2GP-PLYP-D3(BJ)": 11.49, "CCSD(T)": 11.62}, {"member": "e⁻ + Si(tBu)Cl2 → Si(tBu)Cl⁺ + Cl + 2 e⁻", "ωB97M-V": 11.35, "PBE0-D3(BJ)": 11.42, "r²SCAN-D4": 11.47, "B2GP-PLYP-D3(BJ)": 11.38, "CCSD(T)": 11.49}, {"member": "e⁻ + P(tBu)Cl2 → P(tBu)Cl⁺ + Cl + 2 e⁻", "ωB97M-V": 11.22, "PBE0-D3(BJ)": 11.21, "r²SCAN-D4": 11.23, "B2GP-PLYP-D3(BJ)": 11.22, "CCSD(T)": 11.3}, {"member": "e⁻ + As(tBu)Cl2 → As(tBu)Cl⁺ + Cl + 2 e⁻", "ωB97M-V": 11.15, "PBE0-D3(BJ)": 11.12, "r²SCAN-D4": 11.17, "B2GP-PLYP-D3(BJ)": 11.15, "CCSD(T)": 11.22}, {"member": "e⁻ + Sb(tBu)Cl2 → Sb(tBu)Cl⁺ + Cl + 2 e⁻", "ωB97M-V": 11.11, "PBE0-D3(BJ)": 11.07, "r²SCAN-D4": 11.11, "B2GP-PLYP-D3(BJ)": 11.08, "CCSD(T)": 11.13}], "agreement": {"margin": 0.05, "all methods": {"on_each_member's_sign": {"agree": 7, "disagree": 0}, "on_each_pair's_order": {"agree": 18, "disagree": 0, "too_close_to_tell": 3}}, "PBE0-D3(BJ) against ωB97M-V": {"on_each_member's_sign": {"agree": 7, "disagree": 0}, "on_each_pair's_order": {"agree": 18, "disagree": 0, "too_close_to_tell": 3}, "mean_difference": -0.0243, "mean_absolute_difference_as_percent_of_the_mean_size": 0.4, "mean_absolute_difference_in_changes_between_members_as_percent_of_their_mean_size": 17.6}, "r²SCAN-D4 against ωB97M-V": {"on_each_member's_sign": {"agree": 7, "disagree": 0}, "on_each_pair's_order": {"agree": 18, "disagree": 0, "too_close_to_tell": 3}, "mean_difference": 0.0114, "mean_absolute_difference_as_percent_of_the_mean_size": 0.3, "mean_absolute_difference_in_changes_between_members_as_percent_of_their_mean_size": 15.1}, "B2GP-PLYP-D3(BJ) against ωB97M-V": {"on_each_member's_sign": {"agree": 7, "disagree": 0}, "on_each_pair's_order": {"agree": 18, "disagree": 0, "too_close_to_tell": 3}, "mean_difference": -0.00571, "mean_absolute_difference_as_percent_of_the_mean_size": 0.2, "mean_absolute_difference_in_changes_between_members_as_percent_of_their_mean_size": 12.2}, "CCSD(T) against ωB97M-V": {"on_each_member's_sign": {"agree": 7, "disagree": 0}, "on_each_pair's_order": {"agree": 18, "disagree": 0, "too_close_to_tell": 3}, "mean_difference": 0.06, "mean_absolute_difference_as_percent_of_the_mean_size": 0.6, "mean_absolute_difference_in_changes_between_members_as_percent_of_their_mean_size": 17.3}}}, {"quantity": "the threshold at 0 K of dissociative attachment, with the electron on what remains, in eV", "methods_and_checks": ["A threshold is the least energy that an electron has to bring for the parts at rest, with no barrier or resonance calculated, and a negative one means that the step gives out energy. Single points in PySCF, in a triple-zeta basis with diffuse functions (quadruple zeta for CCSD(T)), on ωB97X-D3(BJ) structures, with a shared spin–orbit shift and, unless the value is vertical, zero-point energy. A member may never have been made. Each ion has the lowest form that any start reached. Other isomers weren't searched for, and may lie lower. Thresholds of attachment aren't checked against measurements."], "members": [{"member": "e⁻ + Sc(tBu)Cl2 → Sc(tBu)Cl⁻ (rearranged) + Cl", "note": "Sc(tBu)Cl2 has 1 further Sc–C contact at a bonding distance (2.39 Å). Sc(tBu)Cl⁻ has 2 stretched or broken Sc–H bonds (3.26, 3.30 Å). So this value isn't comparable with an intact ion's. In the reference determinant of CCSD(T), Sc(tBu)Cl⁻ is a mixture of spins (⟨S²⟩ is 0.64, against 0.00 for a pure singlet), which makes CCSD(T) and B2GP-PLYP-D3(BJ) less sure.", "ωB97M-V": 4.45, "PBE0-D3(BJ)": 4.44, "r²SCAN-D4": 4.52, "B2GP-PLYP-D3(BJ)": 4.62, "CCSD(T)": 4.39}, {"member": "e⁻ + La(tBu)Cl2 → La(tBu)Cl⁻ (rearranged) + Cl", "note": "La(tBu)Cl2 has 2 further La–C contacts at a bonding distance (2.92, 2.93 Å) and 2 further La–H contacts at a bonding distance (2.64 Å). La(tBu)Cl⁻ has 1 stretched or broken La–H bond (3.39 Å). So this value isn't comparable with an intact ion's. In the reference determinant of CCSD(T), La(tBu)Cl⁻ is a mixture of spins (⟨S²⟩ is 0.39, against 0.00 for a pure singlet), which makes CCSD(T) less sure.", "ωB97M-V": 4.56, "PBE0-D3(BJ)": 4.5, "r²SCAN-D4": 4.62, "B2GP-PLYP-D3(BJ)": 4.48, "CCSD(T)": 4.27}, {"member": "e⁻ + B(tBu)Cl2 → B(tBu)Cl⁻ + Cl", "ωB97M-V": 4.53, "PBE0-D3(BJ)": 4.63, "r²SCAN-D4": 4.61, "B2GP-PLYP-D3(BJ)": 4.56, "CCSD(T)": 4.38}, {"member": "e⁻ + Si(tBu)Cl2 → Si(tBu)Cl⁻ + Cl", "ωB97M-V": 2.45, "PBE0-D3(BJ)": 2.51, "r²SCAN-D4": 2.56, "B2GP-PLYP-D3(BJ)": 2.48, "CCSD(T)": 2.37}, {"member": "e⁻ + P(tBu)Cl2 → P(tBu)Cl⁻ + Cl", "ωB97M-V": 2.25, "PBE0-D3(BJ)": 2.31, "r²SCAN-D4": 2.3, "B2GP-PLYP-D3(BJ)": 2.2, "CCSD(T)": 2.12}, {"member": "e⁻ + As(tBu)Cl2 → As(tBu)Cl⁻ + Cl", "ωB97M-V": 1.99, "PBE0-D3(BJ)": 2.09, "r²SCAN-D4": 2.09, "B2GP-PLYP-D3(BJ)": 2.0, "CCSD(T)": 1.9}, {"member": "e⁻ + Sb(tBu)Cl2 → Sb(tBu)Cl⁻ + Cl", "ωB97M-V": 1.99, "PBE0-D3(BJ)": 2.08, "r²SCAN-D4": 2.11, "B2GP-PLYP-D3(BJ)": 2.02, "CCSD(T)": 1.93}], "agreement": {"margin": 0.05, "all methods": {"on_each_member's_sign": {"agree": 7, "disagree": 0}, "on_each_pair's_order": {"agree": 17, "disagree": 2, "too_close_to_tell": 2}}, "PBE0-D3(BJ) against ωB97M-V": {"on_each_member's_sign": {"agree": 7, "disagree": 0}, "on_each_pair's_order": {"agree": 19, "disagree": 0, "too_close_to_tell": 2}, "mean_difference": 0.0486, "mean_absolute_difference_as_percent_of_the_mean_size": 2.2, "mean_absolute_difference_in_changes_between_members_as_percent_of_their_mean_size": 4.9}, "r²SCAN-D4 against ωB97M-V": {"on_each_member's_sign": {"agree": 7, "disagree": 0}, "on_each_pair's_order": {"agree": 19, "disagree": 0, "too_close_to_tell": 2}, "mean_difference": 0.0843, "mean_absolute_difference_as_percent_of_the_mean_size": 2.7, "mean_absolute_difference_in_changes_between_members_as_percent_of_their_mean_size": 2.3}, "B2GP-PLYP-D3(BJ) against ωB97M-V": {"on_each_member's_sign": {"agree": 7, "disagree": 0}, "on_each_pair's_order": {"agree": 17, "disagree": 2, "too_close_to_tell": 2}, "mean_difference": 0.02, "mean_absolute_difference_as_percent_of_the_mean_size": 1.8, "mean_absolute_difference_in_changes_between_members_as_percent_of_their_mean_size": 6.2}, "CCSD(T) against ωB97M-V": {"on_each_member's_sign": {"agree": 7, "disagree": 0}, "on_each_pair's_order": {"agree": 17, "disagree": 1, "too_close_to_tell": 3}, "mean_difference": -0.123, "mean_absolute_difference_as_percent_of_the_mean_size": 3.9, "mean_absolute_difference_in_changes_between_members_as_percent_of_their_mean_size": 6.1}}}]}